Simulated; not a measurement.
{"formula": "Zr2Rh3Ir3", "space_group": "Pmmm", "property": "orbital make-up of the electronic states", "method": {"name": "r²SCAN, with Löwdin's projections of the states", "program": "our DFT code", "known_error": "In our tests on 61 crystals, our DFT code and VASP agreed within 0.05 eV on a centre and 1 point on a share nine times in ten, but another choice of orbitals often changes a share by 10 to 60% of itself, and typically moves a centre by 0.1 eV, or by 0.3 for an early metal's d and 0.7 for a metal's p."}, "notes": ["Our DFT code projects the states on free atoms' orbitals, made orthogonal by Löwdin's method, and our own script averages over energy, so counts and shares are approximate.", "A shell's centre is the mean energy of the middle 80% of its filled states, over all its element's atoms, and its marks are the means around their 10% and 90% points. Its count includes its share of the bonds, so a formally empty shell has one too.", "Energies are from the Fermi level, and states are counted down to −12 eV, or −17 for Zr 4d. A shell may have gaps between its marks, so its centre is a mean and needn't be a level. Weight in a distant band can pull a mark far out, and the centre too.", "Densities of states are of both spins, and are converged to about 5%, except beside narrow peaks and in dips. Those at the Fermi level are averaged over about 0.1 eV, so beside a steep edge they take in its tail.", "The rest of the states lies in shells that aren't named, such as most elements' outer s, or in no orbital, as between the atoms. Most metals' empty p shells aren't projected on, so their neighbours' counts and shares take in part of that weight.", "These states are calculated without spin–orbit coupling, which would split Ir 5d."], "structure": {"cell": {"a": 3.938, "b": 3.938, "c": 7.901}, "sites": [["Zr", "2q", 0, 0, 0.249], ["Rh", "1b", 0.5, 0, 0], ["Rh", "2t", 0.5, 0.5, 0.25], ["Ir", "1d", 0.5, 0, 0.5], ["Ir", "1e", 0, 0.5, 0], ["Ir", "1g", 0, 0.5, 0.5]], "relaxed_in": "r²SCAN", "starting_structure": "a calculated one from the Alexandria database"}, "values": {"filled_shells": {"Zr 4d": {"electrons_per_atom": 3.0, "centre_eV": -3.05, "lower_mark_eV": -5.4, "upper_mark_eV": -0.6}, "Rh 4d": {"electrons_per_atom": 8.2, "centre_eV": -2.68, "lower_mark_eV": -4.9, "upper_mark_eV": -0.8}, "Ir 5d": {"electrons_per_atom": 7.9, "centre_eV": -2.92, "lower_mark_eV": -5.0, "upper_mark_eV": -0.8}}, "states_at_the_fermi_level_per_eV_per_atom": 0.68, "mean_states_per_eV_per_atom_in_ranges_from_the_fermi_level": {"−1.5 to 0 eV": 1.17, "−0.3 to 0 eV": 0.94, "0 to 0.3 eV": 0.57, "0 to 1.5 eV": 0.48}, "shares_at_the_fermi_level_percent": {"Ir 5d": 36, "Rh 4d": 31, "Zr 4d": 16, "the rest": 18}, "states_at_the_fermi_level_per_eV_per_atom_of_its_element": {"Zr 4d": 0.43, "Rh 4d": 0.56, "Ir 5d": 0.65}}, "ground_state": {"method": "r²SCAN", "program": "our DFT code", "energy_above_hull_meV_per_atom": 0, "magnetic_order": "none"}, "notes_on_the_results": {"notes": ["Within 1.5 eV of the Fermi level the density of states, per eV and atom and averaged over about 0.1 eV, is highest (1.73) at −1.15 eV. Within 1.5 eV of the Fermi level it is lowest (0.11) at the upper end of that range."]}, "run_times": {"this_property": ["Our DFT code, r²SCAN single point with density of states (8 atoms, 405 k-points, 2,601-point k-mesh for the density of states): 24 s on 16 vCPUs (Intel Xeon)."]}}